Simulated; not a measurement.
{"formula": "C7H15BF3N3O3S", "space_group": "P-1", "property": "band gap", "method": {"name": "HSE06, without phonons or spin–orbit coupling, but for the values that name the coupling", "program": "dft", "known_error": "In our tests on crystals of molecules or rare-gas atoms, HSE06's gap was 2 to 4.6 eV narrower than our G₀W₀'s and 3.8 narrower than one measured band gap, though 0.3 above one edge of absorption."}, "notes": ["Coordinates of k are in the reciprocal axes of the conventional cell."], "caution": "The crystal's structure or ground state is in some doubt; see the notes after the results.", "values": {"band_gap_eV": 6.15, "gap_type": "indirect, but nearly direct", "valence_top_at": "Γ", "conduction_bottom_at": "zone-boundary point k = (0, 0.5, −0.5)", "least_direct_gap_eV": 6.16, "least_direct_gap_at": "zone-boundary point k = (0, 0.5, −0.5)", "band_gap_with_spin_orbit_eV": 6.15}, "structure": {"cell": {"a": 8.462, "b": 9.229, "c": 9.811, "alpha": 114.37, "beta": 91.19, "gamma": 117.34}, "sites": [["C", "2i", -0.0339, 0.1312, 0.2096], ["C", "2i", 0.1743, 0.9565, 0.5925], ["C", "2i", 0.2378, 0.6428, 0.2225], ["C", "2i", 0.3294, 0.1445, 0.8371], ["C", "2i", 0.3046, 0.5477, 0.6037], ["C", "2i", 0.332, 0.1001, 0.5983], ["C", "2i", 0.3958, 0.6108, 0.1846], ["H", "2i", 0.0583, 0.8704, 0.2839], ["H", "2i", 0.0825, 0.9211, 0.9137], ["H", "2i", 0.0281, 0.2331, 0.9452], ["H", "2i", -0.0098, 0.2711, 0.2723], ["H", "2i", 0.061, 0.8389, 0.4954], ["H", "2i", 0.1055, 0.4037, 0.85], ["H", "2i", 0.0916, 0.1298, 0.2329], ["H", "2i", 0.1152, 0.51, 0.193], ["H", "2i", 0.1785, 0.6418, 0.0191], ["H", "2i", 0.2683, 0.7354, 0.3458], ["H", "2i", 0.3045, 0.8506, 0.1648], ["H", "2i", 0.3681, 0.2017, 0.9615], ["H", "2i", 0.3833, 0.1292, 0.5074], ["H", "2i", 0.3734, 0.5396, 0.0591], ["H", "2i", 0.4032, 0.5237, 0.2298], ["B", "2i", 0.0157, 0.7402, 0.1572], ["O", "2i", 0.3465, 0.7814, 0.8861], ["O", "2i", 0.385, 0.2388, 0.1828], ["O", "2i", 0.504, 0.097, 0.2852], ["N", "2i", 0.1765, 0.9869, 0.742], ["N", "2i", 0.1936, 0.7214, 0.1336], ["N", "2i", 0.4261, 0.2165, 0.7526], ["S", "2i", 0.4581, 0.7746, 0.7763], ["F", "2i", 0.133, 0.5164, 0.578], ["F", "2i", 0.2963, 0.4081, 0.6207], ["F", "2i", 0.3626, 0.542, 0.4763]], "relaxed_in": "r²SCAN+rVV10", "starting_structure": "a measured one from the Crystallography Open Database"}, "ground_state": {"method": "r²SCAN+rVV10", "program": "dft", "energy_above_hull_meV_per_atom": 362, "band_gap_eV": 5.18, "magnetic_order": "none"}, "notes_on_the_results": {"notes": ["Spin–orbit coupling doesn't change the gap in r²SCAN on this structure, and so is taken not to change HSE06's.", "The remaining notes are on the crystal's structure and ground state.", "The crystal's relaxation moved far from the starting structure.", "Its volume ends 6% smaller than in the measured structure from which it began. The calculation leaves out thermal and zero-point expansion."]}, "run_times": {"this_property": ["HSE06 single point with band energies (66 atoms, 12 k-points, bands at 7 k-points): 54 s on 32 vCPUs (Intel Xeon).", "r²SCAN single point, 2 runs (66 atoms): 15 s (3×3×3 k-mesh) and 20 s (80 k-points) on 16 vCPUs.", "r²SCAN single point with band energies, 2 runs (66 atoms, 3×3×3 k-mesh): 22 s (bands at 96 k-points) and 30 s (bands at 38 k-points) on 16 vCPUs.", "r²SCAN+SOC single point with band energies (66 atoms, 3×3×3 k-mesh, with a search for the band edges over many further k-points): 22 s on 16 vCPUs (AMD EPYC).", "Together these used 58 vCPU-minutes.", "Of these, the runs added for a study of the band edges with spin–orbit coupling (methods run: r²SCAN, r²SCAN+SOC) used 29 vCPU-minutes.", "A calculation may also rest on runs that weren't added for it."]}}